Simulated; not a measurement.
{"formula": "CdAl4Sb4S", "space_group": "R3m", "property": "point defect", "of": {"defect": "Sb vacancy", "site": ["Sb", "3a", 0, 0, 0.9475]}, "method": {"name": "HSE06 supercell at one k-point, with the atoms held where r²SCAN+rVV10 left them after a search in PBEsol, and corrected for its size", "program": "VASP 6.6.1, with our DFT code for the band gap and the permittivities, and pydefect 0.10.1 for the correction", "known_error": "Seven anion vacancies' levels were 0.5 eV from measured ones on average."}, "notes": ["Charges from +3 to −3 were calculated, in a supercell of 70 atoms whose images lie 11.4 Å apart. There, at one mean-value k-point, away from Γ, VASP relaxed 22 defect structures with PBEsol, and then, with r²SCAN+rVV10, the best at each charge that the defect held. A relaxation stops, often at its first step in the second functional, once it is predicted to gain under 4 meV more in the first or 8 meV in the second, and that gain is counted. One that runs out of steps may have up to 50 meV left. The size correction (after Kumagai and Oba) uses a static permittivity of 11.3. Of three sites it is on the one that is lowest at a charge of +3, by 0.35 and 0.72 eV in PBEsol. Its other charges were started only there, and on another site its levels may differ. Of the four sites that Sb has, only three were calculated.", "Only the nearest neighbours are listed, so longer bonds may be left out.", "The remaining notes are on the crystal's structure and ground state.", "Without spin–orbit coupling, a narrow gap in r²SCAN+rVV10 of a compound of Sb, Te, Hg or Tl can be too wide as well as too narrow.", "With spin–orbit coupling a gap in r²SCAN+rVV10 is usually too narrow, so it needn't be nearer the real one than the gap without."], "caution": "Some of these results are doubtful; see the notes after them.", "structure": {"cell": {"a": 4.325, "c": 52.529}, "sites": [["Cd", "3a", 0, 0, 0], ["Al", "3a", 0, 0, 0.1961], ["Al", "3a", 0, 0, 0.3936], ["Al", "3a", 0, 0, 0.5973], ["Al", "3a", 0, 0, 0.7948], ["Sb", "3a", 0, 0, 0.1452], ["Sb", "3a", 0, 0, 0.5465], ["Sb", "3a", 0, 0, 0.744], ["Sb", "3a", 0, 0, 0.9475], ["S", "3a", 0, 0, 0.3504]], "relaxed_in": "r²SCAN+rVV10", "starting_structure": "a calculated one, made by putting other elements into a structure from the Materials Project or the Crystallography Open Database and relaxing it with the learned potential PET-OMat"}, "values": {"host_band_gap_eV": 1.34, "stable_charges": [3, 1, -1], "further_charges_may_be_stable": true, "transition_levels": [{"charges": "+3/+1", "above_valence_band_eV": 0.11, "below_conduction_band_eV": 1.24}, {"charges": "+1/-1", "above_valence_band_eV": 0.73, "below_conduction_band_eV": 0.62}]}, "ground_state": {"method": "r²SCAN+rVV10", "program": "our DFT code", "energy_above_hull_meV_per_atom": 16, "magnetic_order": "none"}, "notes_on_the_results": {"notes": ["VASP then ran HSE06 on seven of the defect's structures and on the perfect cell, with the atoms held. Those are the states that were stable in r²SCAN or might become so, and the hybrid hasn't tested any other charge. The valence-band top is the perfect cell's highest level, moved by r²SCAN's step from its k-point to the true top, and the gap of 1.3 eV is HSE06's by our DFT code. These values leave out spin–orbit coupling, which narrows the ground state's gap by 0.20 eV.", "As the Fermi level rises through the gap, the defect's charge goes from +3 to +1, then −1. (+3/+1) lies 0.11 eV above the valence-band top and 1.24 eV below the conduction-band bottom. It takes more than one electron at once (negative U), and there the charge +2 lies 0.29 eV higher. (+1/−1) lies 0.73 eV above the valence-band top and 0.62 eV below the conduction-band bottom. It takes more than one electron at once (negative U), and there the charge 0 lies 0.18 eV higher.", "Counting from the valence-band top, the study from r²SCAN+rVV10's energies, in the same gap, has (+1/−1) at 0.55 eV.", "At a charge of +3, its 3 nearest Al (at first 2.65 Å away) move about 0.55 Å outwards, and its nearest Cd (at first 2.76 Å away) moves about 0.8 Å outwards. At a charge of +1, one Cd atom nearby moves 1.3 Å towards the site, and then has 1 Al at 2.79 Å and 2 S at 2.83 Å. At a charge of −1, one Cd atom nearby moves 1.4 Å, and then has 1 Al at 2.71 Å and 2 S at 2.81 to 2.84 Å.", "That near the valence-band top, and at so high a charge, (+3/+1) may not lie in the gap at all, given the error of the correction for the cell's size.", "The study in r²SCAN has these doubts, which the hybrid hasn't tested. With the Fermi level at the valence-band top, S on Sb's site and a distant vacancy of S together cost 0.8 eV less, so there this vacancy may turn into such a pair."]}, "run_times": {"this_property": ["Our DFT code, r²SCAN single point, 2 runs (10 atoms): 10 s (49 k-points) and 15 s (169 k-points) on 4 vCPUs (AMD EPYC).", "Our DFT code, r²SCAN single point with band energies, 2 runs (10 atoms, 49 k-points): 8 s (bands at 3 k-points) and 13 s (bands at 28 k-points) on 4 vCPUs (AMD EPYC).", "Our DFT code, HSE06 single point (10 atoms, 64 k-points): 55 s on 16 vCPUs (Intel Xeon).", "Our DFT code, r²SCAN single point with band energies (10 atoms, 100 k-points, bands at 4 k-points): 16 s on 4 vCPUs (Intel Xeon Platinum 8124M).", "Our DFT code, r²SCAN DFPT Γ-point phonons, permittivity and Born charges with their ground state (10 atoms, 100 k-points, 200-point k-mesh for the density and further k-points of its own for the field's response): 5.7 min on 4 vCPUs (Intel Xeon 6975P-C).", "pydefect, finite-size charge corrections, 34 runs: 1 to 5 s each on 4 vCPUs, summing to 78 s.", "Its runs, timed or not, include those on the perfect crystal, and the semilocal search for the defect's structures."]}}